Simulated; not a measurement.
{"formula": "Bi12SnO20", "space_group": "I23", "property": "vacancy", "of": {"defect": "Sn vacancy", "charge": 0}, "method": {"name": "r²SCAN supercell, relaxed in a fixed cell", "program": "dft", "known_error": "In 25 pure metals the vacancy's energy was 0.3 eV from the measured one on average and up to 1.1 eV off, and five vacancies other than O's in compounds with a gap were 0.2 to 1.1 eV too low; no alloy or metallic compound was checked, and of magnetic compounds only two oxides, whose O vacancies were 0.3 and 0.9 eV too high."}, "notes": ["It is in a supercell of 66 atoms that repeats every 10.3 Å.", "In the compound the chemical potential of Sn is at most its element's, and wherever it is lower, the vacancy costs less by as much.", "Only the neutral defect was calculated, though in a crystal with a gap a charged one may cost less.", "The values leave out spin–orbit coupling.", "The remaining notes are on the crystal's structure and ground state.", "With spin–orbit coupling a gap in r²SCAN is usually too narrow, so it needn't be nearer the real one than the gap without."], "caution": "Some of these results are doubtful; see the notes after them.", "values": {"formation_energy_with_its_atom_put_in_its_element_eV": 6.38, "the_same_with_no_atom_moved_eV": 10.25, "element_as": "grey Sn (space group Fd-3m)", "change_of_net_moment_muB": 2.0}, "structure": {"cell": {"a": 10.26}, "sites": [["Bi", "24f", 0.0153, 0.1767, 0.3198], ["Sn", "2a", 0, 0, 0], ["O", "8c", 0.1888, 0.1888, 0.1888], ["O", "8c", 0.3894, 0.3894, 0.3894], ["O", "24f", 0.0119, 0.3661, 0.7455]], "relaxed_in": "r²SCAN", "starting_structure": "a calculated one from the Materials Cloud three-dimensional crystals database, as copied in the data set Massive Atomic Diversity"}, "ground_state": {"method": "r²SCAN", "program": "dft", "energy_above_hull_meV_per_atom": 16, "magnetic_order": "none"}, "notes_on_the_results": {"notes": ["Relaxing moves the nearest atoms: 4 O by between 0.99 Å inwards and 0.42 Å outwards. The only distance that shortens by 0.4 Å or more, to under 3.6 Å, is O–O, from 3.21 to 1.21 Å.", "The crystal's gap in r²SCAN is 2.85 eV, and the vacancy leaves 2.0 empty states in it, about 0.8 eV above the valence band.", "Many real oxides, nitrides and halides trap a hole on one or two anions beside a cation's vacancy, and a functional without exact exchange tends to spread it. So such a vacancy's empty levels may lie much deeper in the gap, and nothing here shows that it is a shallow acceptor.", "A learned potential (PET-OMat) gave DFT its first guess. It also pushed the atoms around this vacancy to look for other minima, and the lowest that it reached in that way led DFT to the form that counts. Such a search can miss a still lower one. Two further starting structures for DFT had a new bond or two between the vacancy's anions. Those gave no clearly lower form. Also relaxed: the same site from a starting structure with bonded anions, 1.65 eV higher (its largest move is O's 0.94 Å, its shortest new contact is O–O at 1.48 Å and its highest filled level lies about 1.1 eV above the valence band); the same site from the undistorted crystal, 2.83 eV higher (its largest move is O's 0.63 Å).", "The remaining notes are on the crystal's structure and ground state.", "The ground state's band edges weren't searched for again with spin–orbit coupling, so its gap with that may be too wide.", "Without spin–orbit coupling, a wide gap in r²SCAN of an oxide of Bi is typically within about 10% of the measured edge of absorption."]}, "run_times": {"this_property": ["The learned potential PET-OMat, relaxations of a supercell with a vacancy (65 atoms, 1 defect position): 47 s on 16 vCPUs (Intel Xeon).", "r²SCAN relaxation in a fixed cell, 8 runs (2×2×2 k-mesh): from 35 s (65 atoms, spin-polarised, 5 steps) to 2.4 min (65 atoms, spin-polarised, 11 steps) on 16 vCPUs (AMD EPYC), summing to 9.7 min.", "r²SCAN single point, 16 runs (65 atoms, spin-polarised): from 21 s to 97 s (both of those: 2×2×2 k-mesh) on 16 vCPUs (AMD EPYC), summing to 14 min.", "r²SCAN single point, 2 runs (33 atoms): 22 s (16 k-points) and 35 s (54 k-points) on 4 vCPUs (AMD EPYC).", "Together these used 6.5 vCPU-hours.", "Its runs, timed or not, include those on the perfect crystal, but not any shared ones behind its element's energy."]}}